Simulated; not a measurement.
{"formula": "K2Hg3Sn2S8", "space_group": "Aea2", "property": "the gap and the moments in a hybrid functional", "method": {"name": "a hybrid functional, starting from the crystal as relaxed in r²SCAN+rVV10", "program": "dft", "settings": {"hybrid": "B3LYP"}, "run_in": "B3LYP", "as_run": ["The DFT code calculated the crystal as relaxed in r²SCAN+rVV10, with no atom moved, in B3LYP, which has 20% exact exchange at every range, with parameters fitted to molecules."], "in_general": "Bands and any moments are made self-consistent in the hybrid from the ground state's magnetic order, with atoms held and without spin–orbit coupling. The less a crystal screens, the more exact exchange it needs. In our tests against 125 nonmagnetic solids' measured gaps, HSE06 was mostly nearer where PBE0 gave under 5 eV, which averaged 0.5 too wide. PBE0 was nearer above. Beyond 6.5 eV both fell short. The DFT code gives the levels and the moments, and our own scripts find the band edges among them."}, "notes": ["The DFT code calculated the crystal as relaxed in r²SCAN+rVV10, with no atom moved, in B3LYP, which has 20% exact exchange at every range, with parameters fitted to molecules."], "values": {"band_gap_by_B3LYP_in_eV": 2.44}, "structure": {"cell": {"a": 19.596, "b": 9.959, "c": 8.32}, "sites": [["K", "8b", 0.1203, 0.213, 0], ["Hg", "4a", 0, 0, 0.3497], ["Hg", "8b", 0.2448, 0.4648, 0.1837], ["Sn", "8b", 0.1315, 0.2188, 0.5017], ["S", "8b", 0.0275, 0.2308, 0.3432], ["S", "8b", 0.124, 0.0163, 0.6608], ["S", "8b", 0.1331, 0.4212, 0.6614], ["S", "8b", 0.2308, 0.2158, 0.343]], "relaxed_in": "r²SCAN+rVV10", "starting_structure": "a measured one from the Crystallography Open Database"}, "notes_on_the_results": {"notes": ["Band gap (B3LYP): 2.44 eV, indirect, from the zone-boundary point k = (0, 1, 0) to Γ. The least direct gap is 3.17 eV, at Γ. r²SCAN+rVV10's own gap is 1.55 eV, and its least direct gap is 2.23 eV. Here k is in the reciprocal axes of the conventional cell."]}, "run_times": {"this_calculation": ["B3LYP single point with band energies (30 atoms, 16 k-points, bands at 4 k-points): 2.7 min on 32 vCPUs (AMD EPYC)."]}}